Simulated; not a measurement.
{"step": "C2H4* → 2 CH2*", "face": "RuAl(100)", "about": "Part of a network of reactions for the thermal atomic layer deposition of RuAl on itself. The slab was cut from the crystal at rev-vdW-DF2's lattice (a = 2.993 Å), and is 8.8 Å thick, with its lowest 57% of atoms held and Al outermost. In rev-vdW-DF2 it had the lowest surface energy of 8 endings of 5 low-index faces that aren't polar, each in its smallest cell, at chemical potentials midway between those of the film's equilibria with its two neighbouring solids. In rev-vdW-DF2's tests of this slab with Cl, CO and an adatom, a finer k-mesh than the energies' moved an energy of adsorption by up to 0.02 eV (0.9%), a wider cell (where the site was the same) by 0.02 eV (0.9%), and more held layers by 0.02 eV (1.2%), where the percentages are of those energies' mean size.", "method": "Plane-wave PAW DFT in our DFT code. rev-vdW-DF2 made the structures and vibrations, from starts that learned potentials proposed, and r²SCAN+rVV10, optB88-vdW and RPBE are single points on those structures. optB88-vdW is close kin to rev-vdW-DF2, so their agreement shows little, and RPBE has no dispersion, so it binds large fragments too weakly. A star marks what is adsorbed. Each fragment is alone in its cell on a clean face, where a film that grows is crowded and rough. Energies are electronic, with no zero-point energy unless they say so. The slab is Al48Ru36, with its lowest 48 atoms held, in a cell of 1.07 nm² by 25 Å, with a dipole correction. Its k-mesh is 2×2 shifted for structures and 3×3 for energies, which are extrapolated from a Gaussian smearing of 0.2 eV. Each energy had a search for lower electronic states. rev-vdW-DF2's also tested for a magnet, and the other methods have spin only where it found one. Wavenumbers are with the slab held still, so by the reduced mass the stretch of a bond to one of its atoms is too low, by up to about half where that atom is much the lighter. Reactants and products are each at their lowest found, and apart, from runs that aren't among those timed here. Free molecules and solids were relaxed in rev-vdW-DF2 too, in cells and meshes of their own, and each method has one cutoff for them and the slab. Atoms count as bonded within 1.22 times the sum of their covalent radii plus 0.1 Å, and hollows of different stacking aren't told apart.", "search": "The learned potential PET-MAD began 18 scans and 40 guesses with the bonds half made, and refined the lowest, which it also tried at 24 other places. Another learned potential climbed from 32 copies of the lowest tops. DFT tried 2 of the lowest paths, and a lower one may exist. Moves between sites and conformers are taken to be faster than the step. One calculator jumped between all these structures, which is the likely cause of any warning on its trajectory's energy.", "known_errors": ["Against 15 barriers of small molecules on Ru, Rh, Ir and NiAl, derived from measurements (three are those of functionals that match molecular beams, one of them RPBE), the mean absolute error was 0.41 eV (46% of the mean size) in rev-vdW-DF2, 0.50 (55%) in r²SCAN+rVV10, 0.35 (39%) in optB88-vdW and 0.16 (18%) in RPBE. On average rev-vdW-DF2 put the 7 from the gas 0.56 eV (77%) too low, the 5 splittings on the surface 0.29 eV (31%) too low and the 3 recombinations 0.28 eV (22%) too high. In rev-vdW-DF2, 29 differences between them of over 0.2 eV (0.87 on average) were 58% off, and 86% had the right sign. So rev-vdW-DF2 missed our pass mark (0.2 eV and 25%, with differences under 50% off and 85% right in sign). RPBE met it. Trends between faces are barely tested. No measured case had a halogen, a precursor or a large ligand, or was on Mo or a silicide.", "A random 162 steps were searched again on PET-MAD alone, about three times as hard and from another seed. In rev-vdW-DF2 its top was over 0.1 eV lower (about 14% of a typical barrier) in 24, and that much higher in 11. Only 10 of the lower ones were converged saddles that lead to the products, and those were at most 0.5 eV lower.", "As a test of the program alone, VASP made r²SCAN+rVV10 single points on the same structures for 1099 steps of smaller fragments without spin. Its barriers differed from our DFT code's by a mean 0.004 eV (0.6% of their mean size), and by at most 0.03."], "outcome": "The top is a saddle that was converged on DFT's forces, with a negative curvature along its mode. DFT relaxations from its two sides gave the structures before and after it. Those could stop at 0.05 eV/Å, so either may be a shelf and no true minimum.", "top_above_the_reactants_eV": {"rev-vdW-DF2": 2.17, "r²SCAN+rVV10": 2.28, "optB88-vdW": 2.13, "RPBE": 2.22, "range": "0.15 eV, 7% of their mean size (0.15 eV without RPBE)"}, "top_above_the_free_molecule_eV": {"rev-vdW-DF2": 1.23, "r²SCAN+rVV10": 1.46, "optB88-vdW": 1.11, "RPBE": 1.72, "range": "0.61 eV, 44% of their mean size (0.35 eV without RPBE)", "signs": "agree"}, "reaction_energy_eV": {"rev-vdW-DF2": 0.74, "r²SCAN+rVV10": 0.88, "optB88-vdW": 0.66, "RPBE": 0.74, "range": "0.22 eV, 29% of their mean size (0.22 eV without RPBE)", "signs": "agree"}, "rates": {"about": "By transition-state theory, at kT/h over the highest in free energy of the top and the two sides, with no tunnelling, diffusion or count of equivalent paths. Where two fragments meet, a constant is per site, and is to be multiplied by both coverages. The adsorbate's atoms vibrate harmonically on a rigid slab, with imaginary modes and those under 50 cm⁻¹ raised to that, which understates the entropy of what is loosely bound.", "°C": [200, 300, 400], "forward": {"rev-vdW-DF2_zero_point_change_to_the_top_eV": -0.14, "rev-vdW-DF2_prefactor_over_the_top_at_300_°C_per_s": "1.2e+13", "log10_rate_constant_per_s": {"rev-vdW-DF2": [-8.7, -4.8, -2.0], "r²SCAN+rVV10": [-9.8, -5.7, -2.8], "optB88-vdW": [-8.3, -4.4, -1.7], "RPBE": [-9.2, -5.2, -2.4], "range": [1.5, 1.3, 1.1], "range_without_RPBE": [1.5, 1.3, 1.1]}}, "backward": {"rev-vdW-DF2_zero_point_change_to_the_top_eV": -0.04, "rev-vdW-DF2_prefactor_over_the_top_at_300_°C_per_s": "1.7e+13", "log10_rate_constant_per_s": {"rev-vdW-DF2": [-1.7, 1.0, 2.8], "r²SCAN+rVV10": [-1.4, 1.2, 3.1], "optB88-vdW": [-2.1, 0.6, 2.5], "RPBE": [-2.2, 0.6, 2.5], "range": [0.8, 0.6, 0.6], "range_without_RPBE": [0.7, 0.6, 0.6]}}, "from_the_gas": {"about": "Of an ideal gas that is trapped at every collision, and then either leaves or takes this step, on 15 sites a nm².", "collisions_per_site_and_s_at_10_Pa": [15000.0, 14000.0, 13000.0], "log10_chance_per_collision": {"rev-vdW-DF2": [-15.5, -13.3, -11.7], "r²SCAN+rVV10": [-18.0, -15.3, -13.4], "optB88-vdW": [-14.3, -12.3, -10.8], "RPBE": [-20.7, -17.6, -15.3], "range": [6.4, 5.3, 4.5], "range_without_RPBE": [3.7, 3.0, 2.6]}}}, "in_rev-vdW-DF2": {"apart": {"C2H4*": "C to 1 Al (×2)", "CH2*": "C to 2 Al"}, "along_the_path": {"before": {"eV_against_the_top_on_the_structures_mesh": -2.15, "parting_C1–C4_Å": 1.56, "bonded": "C to 1 Al (×2)"}, "top": {"eV_against_the_top_on_the_structures_mesh": 0.0, "parting_C1–C4_Å": 2.58, "bonded": "C to 2 Al; C to 1 Al"}, "after": {"eV_against_the_top_on_the_structures_mesh": -1.31, "parting_C1–C4_Å": 3.38, "bonded": "C to 2 Al (×2)"}}, "at_the_top": {"bonds_to_the_slab_Å": {"C1–Al(s)": [2.01, 2.17], "C4–Al(s)": [1.97]}, "own_bonds_Å": {"C1–H2": 1.11, "C1–H3": 1.11, "C4–H5": 1.1, "C4–H6": 1.1}, "bader_charge_e": -1.89, "bader_charges_e": {"C1": -1.16, "H2": 0.01, "H3": -0.01, "C4": -0.73, "H5": 0.0, "H6": 0.01}, "work_function_eV": {"clean": 3.36, "with_it": 3.72}, "largest_move_of_a_slab_atom_Å": 0.24, "wavenumbers_cm-1": "360i 116 154 255 427 479 492 515 565 659 719 776 1284 1339 2880 2952 2959 3043", "structure_Å": "C1 0.00 0.00 1.75; H2 1.02 -0.13 2.15; H3 -0.66 0.38 2.56; C4 1.16 -2.28 2.13; H5 1.90 -1.93 2.87; H6 0.24 -2.60 2.63; Al(s) 0.67 1.31 0.15; Al(s) -0.79 -0.98 0.19; Al(s) 1.56 -2.68 0.24"}}, "notes": ["No barrier was sought between the gas and its adsorbed state."], "run_times": ["a search for a fragment's poses with the learned potential PET-MAD (90 atoms): 110 s on 16 vCPUs (AMD EPYC).", "a search for a step's saddles with the learned potential PET-MAD (90 atoms): 602 s on 16 vCPUs (AMD EPYC).", "rev-vdW-DF2 search for a saddle and its ends in our DFT code, with the learned potential PET-MAD choosing the steps, 2 runs (90 atoms): 525 to 542 s each on 16 vCPUs (AMD EPYC).", "rev-vdW-DF2 relaxation of a slab in our DFT code (84 atoms): 28 s on 16 vCPUs (AMD EPYC).", "rev-vdW-DF2 single point on a slab in our DFT code, with a search for lower electronic states, 3 runs (84 to 90 atoms): 19 to 314 s each on 16 vCPUs (AMD EPYC).", "r²SCAN+rVV10 single point on a slab in our DFT code, with a search for lower electronic states, 2 runs (84 to 90 atoms): 89 to 157 s each on 16 vCPUs (AMD EPYC).", "optB88-vdW single point on a slab in our DFT code, with a search for lower electronic states, 2 runs (84 to 90 atoms): 42 to 49 s each on 16 vCPUs (AMD EPYC).", "RPBE single point on a slab in our DFT code, with a search for lower electronic states, 2 runs (84 to 90 atoms): 21 to 40 s each on 16 vCPUs (AMD EPYC).", "searches for saddles and their ends with a learned potential, and not DFT (90 atoms): 9 s on one shared H100.", "rev-vdW-DF2 force constants of an adsorbate by finite differences in our DFT code (90 atoms): 434 s on 16 vCPUs (AMD EPYC)."]}